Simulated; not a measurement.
{"formula": "Bi2PaMoO8", "space_group": "Cmmm", "property": "magnetic ground state among collinear orders", "method": {"name": "r²SCAN", "program": "dft", "known_error": "On insulators without a U in our tests, it told rightly whether a magnet has a net moment or is an antiferromagnet in 124 of 135, missed measured ordered moments by 0.4 μB on average, and gave an order to 9 of 22 that really have none. Its competing phases and elements may have used any of our builds. Put on one zero, their energies agreed within 0.13 meV per atom in nine of ten, but about one magnetic run in fifty ended in another state."}, "notes": ["The moments are spins alone, and a site's is that within a sphere whose radius is about 0.4 of its atom's shortest bond. That holds only a third to three quarters of a 4d or 5d ion's spin.", "A label such as O2 counts that element's sites, in the structure's order.", "The values with spin–orbit coupling rest on a further run, with no atom moved and the spins started along c. All the others leave it out.", "Few compounds of Pa have been made, so a missing competing phase is likelier than usual.", "With spin–orbit coupling a gap in r²SCAN is usually too narrow, so it needn't be nearer the real one than the gap without."], "caution": "Some of these results are doubtful; see the notes after them.", "values": {"magnetic_order": "antiferromagnetic", "kind_of_order_is_decided_in_this_method": true, "net_moment_μB_per_formula_unit": 0.0, "site_moments_μB": {"Pa": [0.04, -0.04], "Mo": [0.44, -0.44], "O2": [0.04, -0.04]}, "with_spin_orbit": {"sizes_of_spin_moments_μB": {"Mo": 0.43}}, "without_it_on_the_same_k_points": {"sizes_of_spin_moments_μB": {"Mo": 0.44}}, "list_of_orders": [{"order": "the ground state's order (spins opposed in half of the Mo–Mo pairs at 5.20 Å and none at 6.74 Å)", "energy_meV_per_magnetic_atom": -11.0}, {"order": "spins opposed in half of the Mo–Mo pairs at 5.20 Å and all at 6.74 Å", "energy_meV_per_magnetic_atom": -6.6}, {"order": "parallel spins", "energy_meV_per_magnetic_atom": 0}, {"order": "spins opposed in all of the Mo–Mo pairs at 5.20 Å and none at 6.74 Å", "energy_meV_per_magnetic_atom": 0.6}]}, "structure": {"cell": {"a": 7.361, "b": 7.333, "c": 6.738}, "sites": [["Bi", "4k", 0, 0, 0.255], ["Pa", "2b", 0.5, 0, 0], ["Mo", "2c", 0.5, 0, 0.5], ["O", "4g", 0.1952, 0, 0], ["O", "4h", 0.2513, 0, 0.5], ["O", "8n", 0, 0.3217, 0.2571]], "relaxed_in": "r²SCAN", "starting_structure": "a calculated one from the Alexandria database"}, "ground_state": {"method": "r²SCAN", "program": "dft", "energy_above_hull_meV_per_atom": 141}, "notes_on_the_results": {"notes": ["By their coarse meshes of k-points, the list's energies can be several meV off.", "Spins are opposed in half of the Mo–Mo pairs at 5.20 Å and in none at 6.74 Å. The spins form alternating (110) layers, 5.2 Å apart.", "This is the lowest state found from seven collinear starts. The list's distances and energies, per Mo, are from rougher runs with fewer k-points, on the structure relaxed from parallel spins. With the full k-points, and relaxed only where that promised a gain, this state lies 11.0 meV per Mo below parallel spins. Relaxing this order promised next to no gain, so its structure is the one to which the parallel start relaxed. The list leaves out further states, from +4.6 up.", "Without a U, the gap in r²SCAN of a compound with moments on an open d shell can be several times too narrow."]}}